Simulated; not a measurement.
{"formula": "SbAsTeSe2", "space_group": "R3m", "property": "point defect", "of": {"defect": "Se vacancy", "site": ["Se", "3a", 0, 0, 0.3875]}, "method": {"name": "r²SCAN+rVV10 supercell at one k-point, searched from several starting structures in PBEsol, corrected for its size, and set against HSE06's band edges", "program": "VASP 6.6.1, with our DFT code for the band edges and the permittivity, and pydefect 0.10.1 for the correction", "known_error": "Seven anion vacancies' levels were 0.6 eV from measured ones on average; formation energies were 0.5 eV off for Schottky and Frenkel pairs, nearly all in halides, and a like calculation of neutral oxygen vacancies was 0.8 eV off."}, "notes": ["The remaining notes are on the crystal's structure and ground state.", "The ground state's two gaps alone don't show whether spin–orbit coupling has inverted the bands.", "Without spin–orbit coupling, a narrow gap in r²SCAN+rVV10 of a compound of Sb, Te, Hg or Tl can be too wide as well as too narrow.", "With spin–orbit coupling a gap in r²SCAN+rVV10 is usually too narrow, unless the bands are inverted, so it needn't be nearer the real one than the gap without."], "caution": "Some of these results are doubtful; see the notes after them.", "structure": {"cell": {"a": 3.994, "c": 29.117}, "sites": [["Sb", "3a", 0, 0, 0], ["As", "3a", 0, 0, 0.2115], ["Te", "3a", 0, 0, 0.8235], ["Se", "3a", 0, 0, 0.3875], ["Se", "3a", 0, 0, 0.6035]], "relaxed_in": "r²SCAN+rVV10", "starting_structure": "a calculated one, made by putting other elements into a structure from the Materials Project or the Crystallography Open Database and relaxing it with the learned potential PET-OMat"}, "values": {"host_band_gap_eV": 0.48, "stable_charges": [2, 0], "further_charges_may_be_stable": true, "transition_levels": [{"charges": "+2/0", "above_valence_band_eV": 0.39, "below_conduction_band_eV": 0.1}], "formation_energy_with_fermi_level_at_valence_band_top_eV": {"+2": 0.47, "0": 1.24}, "formation_energy_with_fermi_level_in_mid_gap_eV": 0.95, "growth_for_these_energies": {"favours_the_defect": "most", "chemical_potentials_from_elements_at_0_K_eV": {"Se": -0.23}, "in_equilibrium_with": ["the phases into which the crystal would decompose, in its place", "elemental As", "solid As₂Se₃ from the Materials Project"]}, "opposite_growth": {"chemical_potentials_from_elements_at_0_K_eV": {"Se": -0.22}, "in_equilibrium_with": ["the phases into which the crystal would decompose, in its place", "elemental Te", "solid As₂Se₃ from the Materials Project", "solid As₂Te₃ from the Materials Project"], "adds_to_formation_energy_eV": 0.01}}, "ground_state": {"method": "r²SCAN+rVV10", "program": "our DFT code", "energy_above_hull_meV_per_atom": 6, "magnetic_order": "none"}, "notes_on_the_results": {"notes": ["Charges from +2 to 0 were calculated, in a supercell of 50 atoms whose images lie 10.6 Å apart. There, at one mean-value k-point, away from Γ, VASP relaxed eight defect structures with PBEsol, and then, with r²SCAN+rVV10, the best at each charge that the defect held. A relaxation stops, often at its first step in the second functional, once it is predicted to gain under 4 meV more in the first or 8 meV in the second, and that gain is counted. One that runs out of steps may have up to 50 meV left. The size correction (after Kumagai and Oba) uses a static permittivity of 20 to over 200 by axis, from our DFT code's perturbation theory with r²SCAN. That functional gives this crystal a direct gap of only 0.30 eV, so the permittivity is a rough one, from a coarse k-mesh that avoids the points of high symmetry. Of two sites it is on the one that is lowest at a charge of +2, by 0.26 eV in PBEsol. Its other charges were started only there, and on another site its levels may differ.", "Aligned by the mean electrostatic potential, HSE06's valence-band top lies 0.11 eV below r²SCAN+rVV10's, and its conduction-band bottom 0.10 eV above r²SCAN+rVV10's, whose gap is 0.27 eV with the supercell's settings. These values leave out spin–orbit coupling, which narrows the ground state's gap by 0.13 eV. Unless it is said below, a deep level stays put while those edges move, so its depth changes by that edge's shift.", "The level (+2/0) takes more than one electron at once, but there the charge +1 lies 0.09 eV higher by a hydrogen-like estimate, so near that a negative U isn't shown.", "At a charge of +2, its 3 nearest Sb (at first 2.79 Å away) move about 0.05 Å outwards. At a charge of 0, its 3 nearest Sb (at first 2.79 Å away) move about 0.1 Å inwards.", "These energies put the crystal 6 meV per atom above its competing phases of other formulas, which is within the functional's error, so it is taken as level with them, which narrows the chemical potentials' range or fixes them.", "No run was made at a negative charge, since the search stops where PBEsol shows no level of the defect's own for more electrons, so such a state isn't ruled out.", "A separate search, for the crystal's doping limits, found this defect lower, with a formation energy at the valence-band top of 2.06 eV at a charge of −2, though perhaps on another site. So a stable charge or a level may be missing or wrong here."]}, "run_times": {"this_property": ["Our DFT code, r²SCAN single point, 2 runs (5 atoms): 6 s (100 k-points) and 8 s (392 k-points) on 4 vCPUs (AMD EPYC).", "Our DFT code, r²SCAN single point with band energies, 3 runs (5 atoms, 200 k-points): from 6 s (bands at 3 k-points) to 18 s (bands at 104 k-points) on 4 vCPUs (AMD EPYC), summing to 32 s.", "Our DFT code, HSE06 single point with band energies (5 atoms, 121 k-points, bands at 6 k-points): 71 s on 16 vCPUs (Intel Xeon).", "Our DFT code, r²SCAN single point with band energies (5 atoms, 169 k-points, bands at 4 k-points): 5 s on 4 vCPUs (AMD EPYC 9R45).", "Our DFT code, r²SCAN DFPT permittivity and Born charges with their ground state (5 atoms, 100 k-points): 3.9 min on 4 vCPUs (AMD EPYC 9R45).", "Our DFT code, r²SCAN DFPT Γ-point phonons with their ground state (5 atoms, 100 k-points): 17 min on 4 vCPUs (Intel Xeon Platinum 8375C).", "pydefect, finite-size charge corrections, 6 runs: 2 to 4 s each on 4 vCPUs (AMD EPYC), summing to 16 s.", "Its runs, timed or not, include those on the perfect crystal, and any on an element, but not those behind its hull of competing phases."]}}